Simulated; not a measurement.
{"film": "Mo", "face": "Mo(110)", "precursor": "MoF6", "co_reactants": ["(CH3)3CNH2"], "about": "A calculated cycle of thermal atomic layer deposition (ALD), in growth on one face of the film itself, so it says nothing of nucleation on another material. Its values are calculated, and use a measurement only where they say so. The precursor and the process may never have been tried, and volatility wasn't calculated. * marks an adsorbed species, (g) a gas and (s) a solid. Formulas show which atoms are joined, and no multiple bonds.", "caveat": "In rev-vdW-DF2's tests of this slab with Cl, CO and an adatom, a finer k-mesh than the energies' moved an energy of adsorption by up to 0.03 eV (1.5%), a wider cell (where the site was the same) by 0.02 eV (0.8%), and more held layers by 0.02 eV (0.9%), where the percentages are of those energies' mean size.", "series": ["Thermal ALD on Mo(110) with (CH3)3CNH2, in which the metal's precursor changes", "Thermal ALD on Mo(110) from MoF6, in which the co-reactant changes", "Thermal ALD from MoF6 and (CH3)3CNH2, in which the film or its face changes"], "conditions": "MoF6 at 10 Pa for 2 s, then (CH3)3CNH2 at 100 Pa for 10 s, each followed by 5 s in vacuum.", "method": {"slab": "The slab was cut from the crystal at rev-vdW-DF2's lattice (a = 3.149 Å), and is 6.7 Å thick, with its lowest 50% of atoms held.", "dft": "Plane-wave PAW DFT in our DFT code. Each adsorbed fragment and each step was calculated alone on a slab about 11 to 14 Å wide. Learned potentials proposed poses and paths, and rev-vdW-DF2 gave the structures and the adsorbates' harmonic vibrations. r²SCAN+rVV10, optB88-vdW and RPBE are single points on those. optB88-vdW is close kin to rev-vdW-DF2, so their agreement shows little. RPBE has no dispersion, and can leave a molecule unbound on those structures, which acts as a false barrier to its landing, so its kinetics means little for bulky precursors.", "network": "The steps were listed by rule: the loss of each ligand, the scissions of small fragments, chosen transfers of H and of ligands, and the ways to volatile products. A step outside that list may be faster. A metal complex or silane that any of our cycles doses is taken only in the pose in which it lands, even where a step makes it on the face. Some have a form that is lower by 0.2 to about 2 eV, so such a step can be far too slow. A larger ligand breaks down only by the one or two routes that a rough search with the learned potential PET-MAD found easiest, and takes H in one order. That choice matters: for one Ru precursor, adding other cycles' carbon fragments cut the growth 7 to 600 times, and the precursor's own deposition thousands of times.", "rates": "Harmonic transition-state theory, on the adsorbates' own modes less a saddle's lowest, with those under 50 cm⁻¹ raised to that, and ideal gases with their full entropy. There's no tunnelling, and equivalent paths count once. Diffusion and a molecule's landing in its adsorbed state are assumed to have no barrier. An atom joins or leaves a solid, with no barrier, as a bare adatom. On a flat face a lone one usually lies well above the solid, so the last ligand may leave more easily at a real step or island. A metal atom can also do so with one of the face's O, as at a kink, and in a further run with one halogen. Either can give etching, which may or may not be real. Where DFT's layers of a compound film's own elements, or of Al or Zn, gather into islands, atoms also pass straight between those and the solids, which can speed etching as well as growth, though a step's values are a lone adatom's. Other atoms first have to leave theirs.", "simulation": "Our own mean-field rate equations, with 15 sites a nm² and nothing fitted to measurements, ran from the clean face for up to 100 cycles. Residues can go on building up for thousands, so even a growth that isn't marked as still changing may later fall, or stop. By-products never return, one with a metal, Si or B but no C or H leaves no faster than its vapour pressure in that functional allows (where it isn't also a reactant, and the calculated solids and 100 Pa of O2 can make it up; RPBE's is often many powers of ten above the others', and can give false etching), and the face keeps its structure. In a cycle, residues stay on top and block the face, and a solid that their chemical potentials favour is only noted. The precursor was also run by itself, on the steps that all its cycles on this face share, and once more with its metal's carbides, nitrides, oxides and phosphides free to grow and one atomic layer of the film within reach. Any carbon of its own can also become graphite, with no barrier, in a third such run, and in no other. In those three its own O, and its N except on a nitride, are crowded as its other fragments are. No other solid has a surface of its own, so the model can miss the growth of an oxide that ends a real window. The cycles ended sooner only where they repeated exactly, or were very slow to integrate. Any others are marked as still changing if their deposit varied by over 5% plus 0.005 atoms a nm² in the last 30, unless they swing. A swing's mean can depend on the time steps. Bare foreign adatoms that are under 1e-20 a site name no solid, unless the face also holds islands of them, or bare carbon chains.", "crowding": "A fragment's binding weakens as in DFT's layers of it, or of one with the same two or more atoms other than H, and steeply beyond the densest, which a small cell can make too sharp for a large ligand. Any other, and NH3, is raised by the layer's spreading pressure times its van der Waals footprint, and if it's volatile by at most its binding. Any attraction in DFT's layers is left out, unless single atoms gather into islands. A gas with a calculated vapour pressure counts as volatile above 1e-4 Pa, a sharp switch that can itself start or stop the growth. Only this cycle's own layers lend their curves, so another cycle on this face may crowd the same fragment differently. A molecule that may lie on top of the layer takes almost no room, so one that evaporates slowly can pile up past a layer. A metal complex's saddle is raised as its reactants are, and any other by the mean of its two sides. There are no hydrogen bonds between unlike species, so NH3 and H2O are hindered too much. In 5678 of our rev-vdW-DF2 calculations of a fragment or a saddle in a layer of another, made after this rule was chosen, the mean rise was 0.52 eV, and 0.80 eV by this rule, whose mean error was 0.50 eV (77% of the rises' mean size). 40% of those layers were of O, CO, Cl or F, and 75% on pure metals. A full layer can jam, since a step's products need their whole size in it, which can give a false lack of growth. Growth can be very sensitive to those sizes: making one residue 7% smaller cut one cycle's a hundredfold, and giving fragments that differ only in H their own sizes, in place of one, moved some onsets by over 200 K, in several functionals alike. The model also assumes that H crowds only H, that bare metal atoms crowd only each other, that a co-reactant's own O, N, halogen, Si, B, Al or Zn species crowd only each other (but for O beside a halide or oxide precursor), and that all the rest crowd each other. In DFT's layers those groups do crowd each other. The assumption stands in for a real layer's defects and for reactions on top of it, so the groups' amounts can add up to more than a real face holds. One further run has a single group. Where a layer was calculated in two cells, and its lone fragment binds more strongly in the wider one than in the narrower, that gain is left out, as is any smaller repulsion."}, "checks_against_measurements": ["This model missed our pass mark against published processes (70% of each outcome right, and temperatures within 50 K, better than guessing their median and 75% in order). So did an earlier version, whose cases guided its changes. It ran at its own doses, on flat faces, and is fitted to no case, but wasn't built blind to any. Growth counted, self-limited or not, at any temperature that the paper tried, unless one foreign solid stayed favoured. The figures are rev-vdW-DF2's. Its new cases are too few for a pass. Of 6 processes that grew the metal, it grew it in 3, but all of those are just old cases with one more dose. In 6 that grew an oxide or a nitride, it grew no metal, but nothing else either. For 7 precursors, its temperatures of decomposition were a mean 219 K from the published ones (42% of the absolute temperature; +162 K with its sign), or 120 K (23%; +40 K) if their carbon can become graphite, against 85 K for guessing their median. Many of the published ones are only upper bounds, and one is disputed. On the old cases, which are no test of the changes, it grew the metal in 19 of the 24 that did (RPBE in 4, and rev-vdW-DF2 in 2 if every adsorbate crowds every other), and wrongly in 3 of the 11 that didn't. It was off by 78 K (16%; +58 K) in 18 lowest reported temperatures of growth, against 47 K for guessing, and by 267 K (50%; +255 K) in 8 of decomposition, or 126 K (24%; +37 K) with graphite, against 86 K. Temperatures outside 50 to 650 °C count as those ends, and without graphite 9 of the 15 precursors didn't decompose below 650 °C. Most of the processes that grew the metal burn the ligands of Ru, Rh or Ir, and none confirms the model's growth from a chloride, or of a silicide or an aluminide.", "Against the tabulated enthalpies of 26 whole reactions of 12 precursors (halides, carbonyls and RuO₄), for each molecule of precursor, the mean absolute error was 1.57 eV (47% of the mean size) in rev-vdW-DF2, 1.59 (47%) in r²SCAN+rVV10, 1.94 (57%) in optB88-vdW and 1.76 (52%) in RPBE. Every one was too far uphill in every method, so the methods' spread doesn't show this error. VASP repeated three of them in all but RPBE, and was a further 0.05 to 0.36 eV uphill (2% to 13% of the error). In rev-vdW-DF2, 93 differences between them of over 0.3 eV (5.1 on average) were 15% off, and 95% had the right sign. So rev-vdW-DF2 missed our pass mark (0.5 eV and 15%). For 3 that burn two precursors' ligands, the mean absolute error was 5.53 eV (8.9% of the mean size) in rev-vdW-DF2, 4.46 (7.1%) in r²SCAN+rVV10, 5.67 (9.1%) in optB88-vdW and 4.88 (7.8%) in RPBE. So rev-vdW-DF2 missed our pass mark (the same).", "Against 15 barriers of small molecules on Ru, Rh, Ir and NiAl, derived from measurements (three are those of functionals that match molecular beams, one of them RPBE), the mean absolute error was 0.41 eV (46% of the mean size) in rev-vdW-DF2, 0.50 (55%) in r²SCAN+rVV10, 0.35 (39%) in optB88-vdW and 0.16 (18%) in RPBE. On average rev-vdW-DF2 put the 7 from the gas 0.56 eV (77%) too low, the 5 splittings on the surface 0.29 eV (31%) too low and the 3 recombinations 0.28 eV (22%) too high. In rev-vdW-DF2, 29 differences between them of over 0.2 eV (0.87 on average) were 58% off, and 86% had the right sign. So rev-vdW-DF2 missed our pass mark (0.2 eV and 25%, with differences under 50% off and 85% right in sign). RPBE met it. Trends between faces are barely tested. No measured case had a halogen, a precursor or a large ligand, or was on Mo or a silicide.", "Against 9 binding energies of H, O and small molecules on Ru, Rh and Ir, derived from measurements, the mean absolute error was 0.33 eV (29% of the mean size) in rev-vdW-DF2, 0.49 (43%) in r²SCAN+rVV10, 0.33 (29%) in optB88-vdW and 0.29 (25%) in RPBE. In rev-vdW-DF2, all of them were too strong. RPBE's error is mostly that of NH₃ and two alkanes, which it binds too weakly or not at all. In rev-vdW-DF2, 7 differences between them of over 0.2 eV (0.61 on average) were 25% off, and 100% had the right sign. So rev-vdW-DF2 missed our pass mark (0.2 eV and 25%, with differences under 50% off and 85% right in sign). Trends between faces are barely tested. No measured case had a halogen, a precursor or a large ligand, or was on Mo or a compound."], "this_network": {"fragments": 82, "steps": {"with a saddle": 117, "with no saddle on their lowest proposed path": 1, "with an estimated top": 3, "dropped, since a fragment of theirs falls apart by itself": 1, "left out for want of a value": 1}, "layers": 12, "left_out": ["MoF6* + H* → MoF5* + HF*"]}, "how_steps_are_given": "Each functional's list is the reaction energy and the barrier (electronic, in eV), and log10 of the rate constant per second at 200, 300 and 400 °C. All are for the bare face, and count from reactants that lie apart, so crowding changes them. A rate is the constant times each reactant's coverage, and a landing's is for one site at its dose's pressure. The bonds and the prefactor are rev-vdW-DF2's, and the prefactor goes with the electronic barrier at 300 °C. The lists of fastest steps rank only scissions, chosen transfers and desorption, and not additions or most other reverse steps, which may be faster.", "cycle": {"simulation": "rev-vdW-DF2's at 400 °C", "outcome": "no growth of Mo, with solid MoF3 favoured", "route": "A closed route for one unit of film, which doesn't run at any useful rate. It's pieced together from the commonest steps in any of that simulation's cycles, with a preference for taking up a co-reactant and for ordinary by-products.", "net": {"reaction": "MoF6(g) + 2 (CH3)3CNH2(g) → Mo(s) + 2 CH3C(CH2)CH3(g) + N2(g) + 6 HF(g)", "electronic energy, and free energy at 200, 300 and 400 °C with each gas at 1 bar, in eV": {"rev-vdW-DF2": [4.51, -0.15, -1.03, -1.91], "r²SCAN+rVV10": [5.07, 0.41, -0.47, -1.35], "optB88-vdW": [4.76, 0.1, -0.78, -1.67], "RPBE": [3.45, -1.21, -2.09, -2.97]}, "agreement": "The functionals agree on the sign at 300 °C, where they differ by up to 1.62 eV, or 148% of its mean size.", "by_other_methods": {"about": "Enthalpy at 298 K, partly from measurement. The gases and the solid's free atoms are in each method, in Gaussians, with rev-vdW-DF2's vibrations. The atoms condense by their elements' measured enthalpies of sublimation (CRC Handbook, 2000), and a compound forms from its elements in rev-vdW-DF2. It has no spin–orbit coupling, whose lowering of a heavy atom would put deposition further downhill. No rate or simulation uses it. Against the tabulated enthalpies of 12 reductions of gaseous halides and oxides by H₂, the mean absolute error was 0.46 eV (20% of the mean size) in ωB97M-V, 0.55 (23%) in ωB97M(2) and 0.35 (15%) in CCSD(T). So ωB97M-V missed our pass mark (0.5 eV and 15%). On the 26 reactions by which the slabs' methods were checked, the mean absolute error was 0.72 eV (21% of the mean size) in ωB97M-V, 0.85 (25%) in ωB97M(2) and 0.32 (9.4%) in CCSD(T). On the 3 that burn ligands, the mean absolute error was 1.68 eV (2.7% of the mean size) in ωB97M-V, 1.68 (2.7%) in ωB97M(2) and 0.32 (2.1%) in CCSD(T) (on the 1 that gave a value). No scored case had Rh or Ir.", "enthalpy_at_25_°C_eV": {"CCSD(T)": 1.16, "ωB97M-V": 1.83, "ωB97M(2)": 2.12}}}, "doses": [{"dose": "MoF6", "sum": "MoF6(g) → Mo(s) + 6 F*", "steps": [{"step": "MoF6(g) → MoF6*", "rev-vdW-DF2": [-2.59, 0.0, 3.7, 3.7, 3.7], "r²SCAN+rVV10": [-3.37, 0.0, 3.7, 3.7, 3.7], "optB88-vdW": [-2.81, 0.0, 3.7, 3.7, 3.7], "RPBE": [-1.46, 0.0, 3.7, 3.7, 3.7]}, {"step": "MoF6* → MoF5* + F*", "rev-vdW-DF2": [-1.88, 6.2, 7.4, 8.3], "r²SCAN+rVV10": [-1.93, 0.56, 7.2, 8.2, 9.0], "optB88-vdW": [-1.82, 0.61, 6.7, 7.8, 8.6], "RPBE": [-1.62, 0.3, 10.0, 10.5, 10.9], "bonds_at_the_saddle": "Mo–F 3.35 Å", "log10_prefactor": 13.1}, {"step": "MoF5* → MoF4* + F*, with no saddle by assumption", "note": "Many starts of MoF5* fell apart as they relaxed on the learned potential PET-MAD, so the simulation lets it split and rejoin with no saddle, beside any path that has one. DFT didn't test that.", "reaction_energy_eV": {"rev-vdW-DF2": -0.63, "r²SCAN+rVV10": -0.6, "optB88-vdW": -0.64, "RPBE": -0.44}}, {"step": "MoF4* → MoF3* + F*", "rev-vdW-DF2": [-0.1, 0.51, 7.5, 8.5, 9.1], "r²SCAN+rVV10": [-0.07, 0.53, 7.3, 8.3, 9.0], "optB88-vdW": [-0.1, 0.49, 7.7, 8.6, 9.3], "RPBE": [-0.23, 0.56, 7.0, 8.0, 8.7], "bonds_at_the_saddle": "Mo–F 2.97 Å", "log10_prefactor": 12.9}, {"step": "MoF3* → MoF2* + F*", "rev-vdW-DF2": [-0.44, 0.35, 9.0, 9.7, 10.1], "r²SCAN+rVV10": [-0.51, 0.34, 9.2, 9.8, 10.2], "optB88-vdW": [-0.47, 0.33, 9.2, 9.8, 10.3], "RPBE": [-0.25, 0.53, 7.1, 8.1, 8.8], "bonds_at_the_saddle": "Mo–F 2.26 Å", "log10_prefactor": 12.8}, {"step": "MoF2* → MoF* + F*", "rev-vdW-DF2": [0.3, 0.93, 4.0, 5.7, 6.9], "r²SCAN+rVV10": [0.25, 0.94, 3.9, 5.6, 6.8], "optB88-vdW": [0.3, 0.93, 4.0, 5.7, 7.0], "RPBE": [0.15, 0.79, 5.5, 6.9, 8.0], "bonds_at_the_saddle": "Mo–F 2.29 Å", "log10_prefactor": 13.9}, {"step": "MoF* → Mo* + F*", "rev-vdW-DF2": [0.16, 0.58, 6.5, 7.6, 8.3], "r²SCAN+rVV10": [0.12, 0.62, 6.1, 7.2, 8.0], "optB88-vdW": [0.13, 0.55, 6.8, 7.8, 8.5], "RPBE": [0.41, 0.72, 5.0, 6.3, 7.3], "bonds_at_the_saddle": "Mo–F 2.80 Å", "log10_prefactor": 12.7}, {"step": "Mo* → Mo(s)", "reaction_energy_eV": {"rev-vdW-DF2": -1.12, "r²SCAN+rVV10": -1.18, "optB88-vdW": -1.03, "RPBE": -0.99}}]}, {"dose": "(CH3)3CNH2", "sum": "2 (CH3)3CNH2(g) + 6 F* → 2 CH3C(CH2)CH3(g) + N2(g) + 6 HF(g)", "steps": [{"step": "(CH3)3CNH2(g) → (CH3)3CNH2*", "times": "2", "rev-vdW-DF2": [-1.34, 0.0, 5.0, 4.9, 4.9], "r²SCAN+rVV10": [-1.49, 0.0, 5.0, 4.9, 4.9], "optB88-vdW": [-1.4, 0.0, 5.0, 4.9, 4.9], "RPBE": [-0.36, 0.0, 4.2, 3.8, 3.5]}, {"step": "(CH3)3CNH2* → (CH3)3CNH* + H*", "times": "2", "rev-vdW-DF2": [-0.88, 0.67, 7.3, 8.3, 8.9], "r²SCAN+rVV10": [-0.97, 0.68, 7.2, 8.2, 8.9], "optB88-vdW": [-0.83, 0.75, 6.5, 7.6, 8.4], "RPBE": [-0.57, 0.92, 4.7, 6.1, 7.1], "bonds_at_the_saddle": "N–H 1.34 Å", "log10_prefactor": 14.2}, {"step": "(CH3)3CNH* → (CH3)3CN* + H*", "times": "2", "rev-vdW-DF2": [-1.12, 0.32, 11.5, 11.9, 12.1], "r²SCAN+rVV10": [-1.22, 0.32, 11.5, 11.9, 12.1], "optB88-vdW": [-1.13, 0.36, 11.1, 11.5, 11.8], "RPBE": [-1.04, 0.35, 11.2, 11.6, 11.9], "bonds_at_the_saddle": "N–H 1.27 Å", "log10_prefactor": 14.6}, {"step": "(CH3)3CN* → CH3C(CH2)(CH3)N* + H*", "times": "2", "rev-vdW-DF2": [-0.26, 0.86, 5.0, 6.4, 7.3], "r²SCAN+rVV10": [-0.32, 0.9, 4.6, 6.0, 7.0], "optB88-vdW": [-0.15, 0.95, 4.1, 5.6, 6.7], "RPBE": [-0.01, 1.01, 3.5, 5.1, 6.2], "bonds_at_the_saddle": "C–H 1.56 Å", "log10_prefactor": 14.0}, {"step": "CH3C(CH2)(CH3)N* → CH3C(CH2)CH3* + N*", "times": "2", "rev-vdW-DF2": [-0.36, 0.66, 6.8, 8.0, 8.8], "r²SCAN+rVV10": [-0.44, 0.67, 6.7, 7.9, 8.7], "optB88-vdW": [-0.36, 0.67, 6.8, 7.9, 8.8], "RPBE": [-0.37, 0.68, 6.7, 7.8, 8.7], "bonds_at_the_saddle": "C–N 2.00 Å", "log10_prefactor": 13.8}, {"step": "CH3C(CH2)CH3* → CH3C(CH2)CH3(g)", "times": "2", "rev-vdW-DF2": [1.6, 1.6, 0.5, 3.5, 5.5], "r²SCAN+rVV10": [1.81, 1.81, -1.8, 1.6, 3.9], "optB88-vdW": [1.51, 1.51, 1.4, 4.2, 6.2], "RPBE": [0.38, 0.38, 13.0, 13.1, 13.1], "log10_prefactor": 17.5}, {"step": "F* + H* → HF*", "times": "6", "rev-vdW-DF2": [1.68, 1.78, -4.8, -1.6, 0.7], "r²SCAN+rVV10": [1.88, 1.99, -7.1, -3.4, -0.9], "optB88-vdW": [1.73, 1.84, -5.5, -2.2, 0.2], "RPBE": [1.46, 1.62, -3.2, -0.2, 1.9], "bonds_at_the_saddle": "F–H 1.16 Å", "log10_prefactor": 14.1}, {"step": "HF* → HF(g)", "times": "6", "rev-vdW-DF2": [0.32, 0.32, 10.9, 11.4, 11.7], "r²SCAN+rVV10": [0.41, 0.41, 9.9, 10.6, 11.0], "optB88-vdW": [0.32, 0.32, 10.8, 11.3, 11.6], "RPBE": [0.05, 0.05, 13.0, 13.1, 13.1], "log10_prefactor": 14.2}, {"step": "2 N* → N2*", "rev-vdW-DF2": [1.97, 2.59, -13.7, -8.9, -5.6], "r²SCAN+rVV10": [2.1, 2.78, -15.8, -10.7, -7.0], "optB88-vdW": [2.07, 2.63, -14.1, -9.3, -5.8], "RPBE": [2.01, 2.6, -13.8, -9.0, -5.6], "bonds_at_the_saddle": "N–N 1.82 Å", "log10_prefactor": 13.8}, {"step": "N2* → N2(g)", "rev-vdW-DF2": [1.61, 1.61, -0.6, 2.4, 4.4], "r²SCAN+rVV10": [1.8, 1.8, -2.6, 0.7, 3.0], "optB88-vdW": [1.5, 1.5, 0.6, 3.3, 5.2], "RPBE": [0.78, 0.78, 8.3, 9.7, 10.6], "log10_prefactor": 16.5}]}]}, "competing_reactions": {"fastest_steps_of_each_reactant_and_ligand": {"MoF6*": [{"step": "MoF6* → MoF5* + F*", "values": "as above"}, {"step": "MoF6* → MoF6(g)", "rev-vdW-DF2": [2.59, 2.59, -11.7, -7.1, -3.8], "r²SCAN+rVV10": [3.37, 3.37, -20.0, -13.9, -9.7], "optB88-vdW": [2.81, 2.81, -14.0, -8.9, -5.4], "RPBE": [1.46, 1.46, 0.3, 2.9, 4.6], "log10_prefactor": 15.7}], "(CH3)3CNH2*": [{"step": "(CH3)3CNH2* → (CH3)3CNH* + H*", "values": "as above"}, {"step": "(CH3)3CNH2* → CH3C(CH2)(CH3)NH2* + H*", "rev-vdW-DF2": [-0.56, 0.64, 6.9, 7.8, 8.5], "r²SCAN+rVV10": [0.66, 6.7, 7.7, 8.3], "optB88-vdW": [-0.47, 0.72, 6.0, 7.1, 7.9], "RPBE": [-0.25, 0.87, 4.5, 5.8, 6.8], "bonds_at_the_saddle": "C–H 1.54 Å", "log10_prefactor": 13.4}, {"step": "(CH3)3CNH2* → (CH3)3CNH2(g)", "rev-vdW-DF2": [1.34, 1.34, 3.3, 5.6, 7.2], "r²SCAN+rVV10": [1.49, 1.49, 1.7, 4.3, 6.1], "optB88-vdW": [1.4, 1.4, 2.7, 5.1, 6.8], "RPBE": [0.36, 0.36, 13.0, 13.1, 13.1], "log10_prefactor": 17.4}]}, "the_precursor_alone": {"about": "One dose and purge of the precursor on the clean face at 400 °C, in rev-vdW-DF2's simulation.", "gases_given_off_less_taken_up_per_nm2": {"MoF6(g)": -2.5, "MoF5(g)": 0.13, "MoF4(g)": 0.0062}, "left_on_each_nm2": {"F*": 14}, "one_of_its_routes": "MoF6(g) → Mo(s) + 6 F*", "steps": [{"step": "MoF6(g) → MoF6*", "values": "as above"}, {"step": "MoF6* → MoF5* + F*", "values": "as above"}, {"step": "MoF5* → MoF4* + F*, with no saddle by assumption", "values": "as above"}, {"step": "MoF4* → MoF3* + F*", "values": "as above"}, {"step": "MoF3* → MoF2* + F*", "values": "as above"}, {"step": "MoF2* → MoF* + F*", "values": "as above"}, {"step": "MoF* → Mo* + F*", "values": "as above"}, {"step": "Mo* → Mo(s)", "values": "as above"}]}, "by_thermodynamics": {"about": "Each reactant's most favourable overall reaction by itself or with the film, whatever its rate, among the calculated solids and this network's gases, by rev-vdW-DF2's free energy at 300 °C.", "MoF6": "none", "(CH3)3CNH2": {"reaction": "10 Mo(s) + (CH3)3CNH2(g) → 4 Mo2C(s) + Mo2N(s) + 11/2 H2(g)", "electronic energy, and free energy at 200, 300 and 400 °C with each gas at 1 bar, in eV": {"rev-vdW-DF2": [-1.01, -4.74, -5.25, -5.78], "r²SCAN+rVV10": [-0.18, -3.91, -4.42, -4.95], "optB88-vdW": [-0.9, -4.63, -5.13, -5.66], "RPBE": [0.59, -3.14, -3.65, -4.18]}, "agreement": "The functionals agree on the sign at 300 °C, where they differ by up to 1.60 eV, or 35% of its mean size."}}, "decomposition_in_the_gas": {"method": "Single points in Gaussian bases in our DFT code, on PBE0-D3(BJ) structures, for the single steps that a search with the learned potential OrbMol-v2 found likeliest. Saddles have transition-state theory's rates, and bonds that break without one a ceiling, from rejoining at every collision. The rates are for 10 Pa of the vapour in 100 Pa of N2, and are forward ones alone, so less is lost where the products rejoin. Surfaces, chains and routes of several steps aren't counted, and can be far faster. Against 5 measured rates of silanes' and aluminium alkyls' eliminations at high pressure, the rates were off by a mean factor of 18.1 in ωB97M-V, 19.8 in PBE0-D3(BJ) and 86.0 in r²SCAN-D4. As free-energy barriers, in ωB97M-V, 8 differences between them of over 0.2 eV (0.68 on average) were 29% off, and 100% had the right sign. So ωB97M-V missed our pass mark (tenfold, with differences under 50% off and 85% right in sign). No transition metal's rate was checked, nor the slowing at low pressure. These rates aren't in the simulation.", "MoF6": {"fastest_at_400_°C": "MoF6 → MoF5 + F", "log10 of a ceiling on the calculated channels' forward rate per second at 200, 300 and 400 °C": {"ωB97M-V": [-19.4, -12.8, -8.2], "PBE0-D3(BJ)": [-20.0, -13.2, -8.6], "r²SCAN-D4": [-26.0, -18.2, -12.8], "ωB97M(2)": [-21.4, -14.5, -9.6], "CCSD(T)": [-19.9, -13.2, -8.6]}}, "(CH3)3CNH2": {"fastest_at_400_°C": "(CH3)3CNH2 → CH3C(CH3)NH2 + CH3", "log10 of a ceiling on the calculated channels' forward rate per second at 200, 300 and 400 °C": {"ωB97M-V": [-17.9, -11.6, -7.0], "PBE0-D3(BJ)": [-16.1, -9.9, -5.6], "r²SCAN-D4": [-13.8, -7.9, -3.9], "ωB97M(2)": [-18.6, -12.3, -7.6], "CCSD(T)": [-18.3, -11.8, -7.1]}}}}, "simulated_growth": {"about": "Simulated every 25 °C. Growth is the metal's atoms a nm² in the last cycle, and counts from 0.15. It's unlimited, as in chemical vapour deposition, if it's over 30 or if a dose of the precursor by itself still deposits over a quarter as much after 200 to 1,900 s of it, on the shared steps, which lack any traps or routes that this cycle's add. That deposit may then still be changing, by tenfold or more. What one reactant deposits otherwise is named at about that share, and etching is a net loss of the metal. Such rates assume an endless supply of gas. Self-limited growth needn't be saturated, since the cycle may clear the residues that stop a reactant by itself. A window is where growth is self-limited, the metal's share of the deposit is within 9 at.% of the film's, the precursor doesn't go on depositing with its residues, and no foreign solid is named. One is named only if it's favoured at the end of every dose (in unlimited growth, of the precursor's), among the elements and the incomplete set of compounds, nearly all binary, that were calculated. The face also has to hold over one atom a nm² of each of its foreign elements, even if only in whole ligands, so a solid may be favoured within a window too. Of several, the one that gains most for each of its atoms is named, though another may be more stable. All four functionals put every checked deposition from a halide, a carbonyl or RuO4 too far uphill, by about half of its enthalpy's mean size, so a lack of growth, or etching, may be false even where they agree.", "rev-vdW-DF2": {"outcomes": {"50 to 125 °C": "no growth of Mo", "150 to 400 °C": "no growth of Mo, with solid MoF3 favoured", "425 to 650 °C": "no growth of Mo"}, "°C": [100, 150, 200, 250, 300, 350, 400], "Mo in a cycle": [0, 0, 0, 0, 0, 0, 0], "Mo from the precursor alone": [0, 0, 0, 0, 0, 0, 0], "at_400_°C_where_the_cycles_give_no_growth": {"left_on_each_nm2": {"F*": 14}}}, "r²SCAN+rVV10": {"outcomes": {"50 to 400 °C": "no growth of Mo, with solid MoF3 favoured", "425 to 650 °C": "no growth of Mo"}, "°C": [100, 150, 200, 250, 300, 350, 400], "Mo in a cycle": [0, 0, 0, 0, 0, 0, 0], "Mo from the precursor alone": [0, 0, 0, 0, 0, 0, 0], "at_400_°C_where_the_cycles_give_no_growth": {"left_on_each_nm2": {"F*": 18}}}, "optB88-vdW": {"outcomes": {"50 to 400 °C": "no growth of Mo, with solid MoF3 favoured", "425 to 650 °C": "no growth of Mo"}, "°C": [100, 150, 200, 250, 300, 350, 400], "Mo in a cycle": [0, 0, 0, 0, 0, 0, 0], "Mo from the precursor alone": [0, 0, 0, 0, 0, 0, 0], "at_400_°C_where_the_cycles_give_no_growth": {"left_on_each_nm2": {"F*": 14}}}, "RPBE": {"outcomes": {"50 to 400 °C": "no growth of Mo, with solid MoF3 favoured", "425 °C": "no growth of Mo", "450 to 500 °C": "etching", "525 to 650 °C": "etching, with solid Mo2C favoured"}, "°C": [100, 150, 200, 250, 300, 350, 400], "Mo in a cycle": [0, 0, 0, 0, 0, 0, 0], "Mo from the precursor alone": [0, 0, 0, 0, 0, 0, 0], "still_changing_in_the_last_cycle": "525 to 575 °C", "at_400_°C_where_the_cycles_give_no_growth": {"left_on_each_nm2": {"F*": 14}}}, "rev-vdW-DF2, if every adsorbate crowds every other": {"50 to 125 °C": "no growth of Mo", "150 to 400 °C": "no growth of Mo, with solid MoF3 favoured", "425 to 650 °C": "no growth of Mo"}, "rev-vdW-DF2, if a metal atom can join or leave the film with one halogen, as at a kink": {"50 to 100 °C": "no growth of Mo", "125 to 400 °C": "no growth of Mo, with solid MoF3 favoured", "425 to 575 °C": "no growth of Mo", "600 to 650 °C": "no growth of Mo, with solid C favoured"}}, "one_simulated_cycle": {"about": "Cycle 100 of rev-vdW-DF2's simulation at 400 °C, on each nm². Only the largest amounts are given.", "doses": [{"dose": "MoF6", "gases_given_off_less_taken_up": {}, "left_after_its_purge": {"F*": 14}}, {"dose": "(CH3)3CNH2", "gases_given_off_less_taken_up": {}, "left_after_its_purge": {"F*": 14}}]}, "simulated_window_up_to_400_°C": {"rev-vdW-DF2": "none", "r²SCAN+rVV10": "none", "optB88-vdW": "none", "RPBE": "none", "agreement": "No functional has one.", "rev-vdW-DF2, if every adsorbate crowds every other": "none", "rev-vdW-DF2, if the steps whose tops weren't found have no barrier": "none", "rev-vdW-DF2, if a metal atom can join or leave the film with one halogen, as at a kink": "none"}}